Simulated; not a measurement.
{"formula": "C11H12NO5P", "space_group": "P2_1", "property": "spin–orbit splittings at the band edges", "method": {"name": "r²SCAN with spin–orbit coupling", "program": "dft", "known_error": "In our tests on 11 semiconductors with no atom heavier than tellurium, r²SCAN's split-off energies were typically 5% under the measured ones (in Carrier and Wei, arXiv:cond-mat/0403409), while its gaps are usually too narrow, and its spin splittings have had only one test against measurement (Sakano et al., arXiv:1205.3005)."}, "notes": ["The bands, and so the gap, were made self-consistent with spin–orbit coupling, with no atom moved.", "Coordinates of k are in the reciprocal axes of the conventional cell.", "The remaining notes are on the crystal's structure and ground state.", "In a crystal of molecules, the gap in r²SCAN+rVV10 was typically 35 to 45% narrower than by G₀W₀ in our tests."], "values": {"r²SCAN_gap_without_the_coupling_eV": 3.48, "r²SCAN_gap_with_the_coupling_eV": 3.48, "valence_top_at": "near k = (0, 0.25, 0.5)", "conduction_bottom_at": "zone-boundary point k = (0.5, 0, −0.5)", "valence_spin_splitting_meV": 0, "conduction_spin_splitting_meV": 0, "conduction_spin_splitting_coefficient_α_eV_Å": "under 0.05"}, "structure": {"cell": {"a": 6.138, "b": 10.006, "c": 9.225, "beta": 99.51}, "sites": [["C", "2a", 0.0069, 0, 0.4059], ["C", "2a", 0.0929, 0.1356, 0.3639], ["C", "2a", 0.0992, 0.7118, 0.7226], ["C", "2a", 0.0949, 0.0593, 0.8512], ["C", "2a", 0.127, 0.5945, 0.1845], ["C", "2a", 0.1865, 0.7259, 0.1601], ["C", "2a", 0.1697, 0.2839, 0.9332], ["C", "2a", 0.189, 0.2068, 0.5067], ["C", "2a", 0.1802, 0.9238, 0.8249], ["C", "2a", 0.2458, 0.1563, 0.9113], ["C", "2a", 0.2739, 0.114, 0.2699], ["H", "2a", 0.0762, 0.4464, 0.6906], ["H", "2a", 0.0625, 0.22, 0.576], ["H", "2a", 0.1075, 0.5131, 0.5159], ["H", "2a", 0.1629, 0.66, 0.8255], ["H", "2a", 0.2336, 0.7229, 0.6596], ["H", "2a", 0.2508, 0.5223, 0.2305], ["H", "2a", 0.2093, 0.054, 0.1734], ["H", "2a", 0.2588, 0.3034, 0.4845], ["H", "2a", 0.2841, 0.3607, 0.9818], ["H", "2a", 0.3571, 0.7576, 0.1901], ["H", "2a", 0.3364, 0.2094, 0.2366], ["H", "2a", 0.4189, 0.1311, 0.941], ["P", "2a", 0.4303, 0.9888, 0.5136], ["O", "2a", 0.0225, 0.8424, 0.7567], ["O", "2a", 0.1884, 0.9176, 0.4753], ["O", "2a", 0.3656, 0.1271, 0.5889], ["O", "2a", 0.3724, 0.8913, 0.8575], ["O", "2a", 0.4605, 0.042, 0.3515], ["N", "2a", 0.0427, 0.8194, 0.1021]], "relaxed_in": "r²SCAN+rVV10", "starting_structure": "a measured one from the Crystallography Open Database"}, "ground_state": {"method": "r²SCAN+rVV10", "program": "dft", "energy_above_hull_meV_per_atom": 305, "magnetic_order": "none"}, "notes_on_the_results": {"notes": ["Without the coupling, neither edge is a threefold level that lies clear of the other bands, so no split-off energy is given.", "Spins at the valence edge: the band's two branches lie within 1 meV of each other. The edge lies 0.157 Å⁻¹ from the zone-boundary point k = (0, 0, 0.5), where time reversal makes them meet, and 4.7 meV higher than the band there. That is more than the splitting, so the edge has been moved by something else, and no linear coefficient describes it.", "Spins at the conduction edge: the band's two branches lie within 1 meV of each other. Near the zone-boundary point k = (0.5, 0, −0.5) they have no splitting that is linear in k, or one with a coefficient under 0.05 eV Å.", "The remaining notes are on the crystal's structure and ground state.", "Its volume ends 9% smaller than in the measured structure from which it began. The calculation leaves out thermal and zero-point expansion."]}, "run_times": {"this_property": ["r²SCAN single point, 2 runs (60 atoms): 7 s (20 k-points) and 22 s (72 k-points) on 16 vCPUs (AMD EPYC).", "r²SCAN single point with band energies, 2 runs (60 atoms, 20 k-points): 17 s (bands at 32 k-points) and 25 s (bands at 75 k-points) on 16 vCPUs (AMD EPYC).", "r²SCAN+SOC single point with band energies (60 atoms, 20 k-points, with a search for the band edges over many further k-points): 1.8 min on 16 vCPUs (AMD EPYC).", "Together these used 47 vCPU-minutes."]}}